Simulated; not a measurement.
{"formula": "ZrTa2Mn9", "space_group": "R-3m", "property": "electric field gradients and quadrupole couplings", "method": {"name": "r²SCAN", "program": "dft", "known_error": "In our tests on 74 crystals, none a known magnet or with a U, 83 quadrupole couplings lay typically 10% from the measured ones, but small ones can be far off, and in four salts with nearly degenerate d orbitals Fe's Mössbauer splittings were mostly 1.6 to 3 times too large."}, "notes": ["The gradients are for atoms at rest. Vzz is the tensor's principal value of largest size. A coupling is the size of eQVzz/h, for the isotope's tabulated quadrupole moment Q (Stone, IAEA, INDC(NDS)-0833, 2021). A site's number counts its element's sites in the structure's order.", "Spin–orbit coupling is left out, which can move the gradients at and beside Ta. In our tests it moved some heavy elements' by next to nothing, and Bi's in Bi₂Se₃ by over half.", "The remaining notes are on the crystal's structure and ground state.", "r²SCAN can give a metal moments that are too large, or that the real one lacks, and can choose the wrong order.", "r²SCAN's large moments on Mn made several metals' volumes over 5% too large in our tests."], "caution": "Some of these results are doubtful; see the notes after them.", "values": {"sites": {"Zr": {"Vzz_1e21_V_per_m2": -2.7, "asymmetry": 0.15, "isotope": "91Zr", "quadrupole_coupling_size_MHz": 11.5, "highest_NQR_line_MHz": 3.44}, "Ta": {"Vzz_1e21_V_per_m2": -3.2, "asymmetry": 0.96, "isotope": "181Ta", "quadrupole_coupling_size_MHz": 245, "highest_NQR_line_MHz": 47.3}, "Mn1": {"Vzz_1e21_V_per_m2": -3.33, "asymmetry": 0.51, "Vzz_axis": "at 32° to its shortest bond (to Mn)", "isotope": "55Mn", "quadrupole_coupling_size_MHz": 26.6, "highest_NQR_line_MHz": 7.62}, "Mn2": {"Vzz_1e21_V_per_m2": -3.77, "asymmetry": 0.19, "Vzz_axis": "along c", "isotope": "55Mn", "quadrupole_coupling_size_MHz": 30.1, "highest_NQR_line_MHz": 8.96}, "Mn3": {"Vzz_1e21_V_per_m2": -2.25, "asymmetry": 0.5, "isotope": "55Mn", "quadrupole_coupling_size_MHz": 18.0, "highest_NQR_line_MHz": 5.16}}}, "structure": {"cell": {"a": 5.018, "c": 24.196}, "sites": [["Zr", "3a", 0, 0, 0], ["Ta", "6c", 0, 0, 0.1421], ["Mn", "3b", 0, 0, 0.5], ["Mn", "6c", 0, 0, 0.3369], ["Mn", "18h", 0.1617, 0.8383, 0.2469]], "relaxed_in": "r²SCAN", "starting_structure": "a calculated one from the Alexandria database"}, "ground_state": {"method": "r²SCAN", "program": "dft", "energy_above_hull_meV_per_atom": 66, "magnetic_order": "antiferromagnetic"}, "notes_on_the_results": {"notes": ["By Löwdin's projections, Mn1's d orbitals hold 5.74 electrons, and dxy + dx²−y² − (dxz + dyz)/2 − dz² is −0.08, with z along the axis of Vzz; Mn2's d orbitals hold 5.66 electrons, and dxy + dx²−y² − (dxz + dyz)/2 − dz² is 0.00, with z along the axis of Vzz; Mn3's d orbitals hold 5.72 electrons, and dxy + dx²−y² − (dxz + dyz)/2 − dz² is −0.06, with z along the axis of Vzz. These counts move charge from anions to cations, so they compare only between sites with like neighbours, and to about 0.03 electron. A positive imbalance makes Vzz more positive, but uneven p orbitals, which aren't counted, often outweigh it.", "At Zr and Ta, a coarser mesh of k-points may change the gradient by up to a quarter, or by 0.04 × 10²¹ V/m² where it is small.", "The gradients are those of the magnetic state, whose order, uneven filling of the orbitals or slight distortion can give a site a gradient or an asymmetry that the structure's symmetry forbids. Where it makes a site's atoms differ, the largest is given. Vzz runs from −2.25 to +1.71 at Mn3. An NQR line leaves out the hyperfine field of that order, which would split it.", "Where the asymmetry is near 1, Vzz's sign and axis say little.", "The remaining notes are on the crystal's structure and ground state.", "In its magnetic order, a distortion strains the crystal by up to 1.2% and shifts atoms by up to 0.08 Å, which is averaged out in the structure that is given."]}, "run_times": {"this_property": ["r²SCAN single point with electric field gradients, 2 runs (24 atoms, spin-polarised): 47 s (270 k-points) and 2.5 min (588 k-points) on 16 vCPUs (AMD EPYC).", "r²SCAN single point (24 atoms, 270 k-points, spin-polarised): 75 s on 16 vCPUs (AMD EPYC).", "Together these used 72 vCPU-minutes."]}}